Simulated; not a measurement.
{"formula": "Y2CuAl", "space_group": "Amm2", "property": "Bader charges", "method": {"name": "r²SCAN, with Bader's analysis of the density", "program": "our DFT code", "known_error": "In our tests on over 100 crystals, our DFT code's and VASP's mean charges of an element differed by 0.01 e in the median, and by about 0.3 e at most, in perchlorates, where our DFT code's match a calculation with all the electrons."}, "notes": ["Sites are numbered by element in the order of the structure's list, and are given only where an element's atoms differ by 0.05 e or more.", "A Bader charge is not an oxidation state: in a salt it's usually smaller, and in an alloy it also counts how the atoms share the space.", "Our own script averages the atoms' charges, and gives any maximum of the density on a bond between two like atoms of a non-metal or metalloid to those atoms.", "Electrons between the atoms, as in an electride, count as an atom's unless the density has a maximum there."], "caution": "The crystal's structure or ground state is in some doubt; see the notes after the results.", "values": {"mean_charges_e": {"Y": 1.45, "Cu": -1.75, "Al": -1.14}, "charges_of_unlike_sites_e": {"Y1": 1.42, "Y2": 1.48}, "mean_basin_volumes_Å3": {"Y": 18.7, "Cu": 28.1, "Al": 27.9}}, "structure": {"cell": {"a": 4.385, "b": 3.771, "c": 11.3}, "sites": [["Y", "2a", 0, 0, 0], ["Y", "2b", 0.5, 0, 0.2977], ["Cu", "2a", 0, 0, 0.7114], ["Al", "2b", 0.5, 0, 0.5834]], "relaxed_in": "r²SCAN", "starting_structure": "a calculated one from the Alexandria database"}, "ground_state": {"method": "r²SCAN", "program": "our DFT code", "energy_above_hull_meV_per_atom": 58, "magnetic_order": "ferromagnetic", "kind_of_order_is_decided_in_this_method": false}, "notes_on_the_results": {"notes": ["The remaining notes are on the crystal's structure and ground state.", "Another structure of this formula, one from Alexandria in space group P4/mmm, lies 22 meV per atom below the crystal.", "The magnetic order is undecided, since a rougher run with opposed spins, which are slight within the atomic spheres, ended near or below parallel spins and wasn't followed up. DFT often gives a metal weak moments that the real one lacks, so this one's may not be real."]}, "run_times": {"this_property": ["Our DFT code, r²SCAN single point with Bader charges (4 atoms, 2,160 k-points, spin-polarised): 3.0 min on 16 vCPUs (Intel Xeon)."]}}